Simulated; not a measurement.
{"formula": "U3Si", "space_group": "I4/mcm", "property": "magnetic ordering temperature, exchange couplings and magnons", "method": {"name": "r²SCAN linear response, with a classical Monte Carlo", "program": "The DFT code and UppASD 6.0.2"}, "notes": ["The spins are turned slightly, with all the electrons free to relax, and the energy is mapped on E = −Σ J e·e over pairs of unit vectors, so a positive J favours parallel spins.", "The response is on a k-mesh of 600 points, with 92 empty bands and a smearing of 0.1 eV.", "The Curie–Weiss temperature is much rougher than an ordering temperature, and can have the wrong sign where couplings compete.", "An element's sites are numbered as they come in the structure.", "The remaining notes are on the crystal's structure and ground state.", "A partly filled 5f shell has several states in r²SCAN, and a calculation can end in one that is up to 0.1 eV per atom above the lowest, with another gap and another ranking of the magnetic orders. In our tests, r²SCAN's volumes for metals with moments on uranium ran from 4% too small to 7% too large.", "DFT can miss strong correlation in the 5f bands of uranium, so the real states at the Fermi level may be quite different.", "r²SCAN can give a metal moments that are too large, or that the real one lacks, and can choose the wrong order."], "caution": "Some of these results are doubtful; see the notes after them.", "values": {"curie_temperature_K": null}, "structure": {"cell": {"a": 5.971, "c": 8.553}, "sites": [["U", "4b", 0, 0.5, 0.25], ["U", "8h", 0.2199, 0.7199, 0], ["Si", "4a", 0, 0, 0.25]], "relaxed_in": "r²SCAN", "starting_structure": "a measured one from the Crystallography Open Database"}, "ground_state": {"method": "r²SCAN", "program": "dft", "energy_above_hull_meV_per_atom": 5, "magnetic_order": "ferromagnetic"}, "notes_on_the_results": {"notes": ["Because of the f moments of U, none of the figures below is given as a value.", "In this calculation it is a metal. Its spins are U1 0.31 and U2 0.65 μB, with what they induce around them. Spin–orbit coupling is left out, and the functional describes the f moments of U badly, so what follows may be far from the truth.", "The chief couplings in meV, each with the first atom's number of such neighbours: U1–U2 +2.24 (4 at 2.83 Å), −0.83 (4 at 3.19 Å); U2–U2 +2.16 (4 at 3.01 Å), −1.33 (1 at 3.71 Å), +1.02 (4 at 5.97 Å), +0.69 (4 at 6.01 Å), −0.35 (4 at 6.01 Å). They are chosen by strength, number and nearness, and the strongest left out is U2–U2 +1.35 (1 at 4.73 Å).", "All of one atom's couplings add up to: U1 +8.45, U2 +19.5 meV. The model fades them out between 7 and 14 Å, and each sum is of the faded ones, though the chief couplings are given whole.", "In the model this order is stable against every small turn, so no spiral, canting or other order lies lower.", "In a classical Monte Carlo (UppASD) it orders at 54 K, against 67 K in mean field. Moments this small change their size as they turn, which the model leaves out, so the temperatures may be wrong by a factor of two or more. Couplings that oppose this order cancel 36% of those that favour it. The Monte Carlo's figure is sensitive to errors in that share. The Curie–Weiss temperature is +67 K.", "Magnons, by UppASD's linear spin-wave theory without anisotropy: their band is 101 meV wide, and the stiffness D of ħω = Dq² is 201 meV Å², the geometric mean of three principal values that run from 69 to 340. That is an exchange stiffness A of 1.7 pJ/m. The higher magnons would be broadened by the electrons' spin flips.", "The remaining notes are on the crystal's structure and ground state.", "The ground state's moments on uranium are the spins alone, without the orbital moments that spin–orbit coupling brings. The real moments on uranium, and their order, may be quite different, and in many such metals they vanish."]}, "run_times": {"this_property": ["r²SCAN single point (8 atoms, 5×5×5 k-mesh, spin-polarised, light settings): 23 s on 4 vCPUs (AMD EPYC).", "r²SCAN single point with exchange couplings (8 atoms, 600 k-points, spin-polarised): 30 min on 16 vCPUs (AMD EPYC).", "UppASD, classical Heisenberg Monte Carlo temperature scan with the model's ground state and spin waves (6 spins and 1,366 couplings per cell, supercells of some thousands of spins): 32 s on 16 vCPUs (AMD EPYC).", "Together these used 8.3 vCPU-hours."]}}